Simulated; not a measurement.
{"formula": "PbC10N2H8Br2", "space_group": "C2/m", "property": "electronic permittivity and Born charges", "method": {"name": "HSE06 perturbation theory, with the ions held, on the structure from r²SCAN+rVV10", "program": "dft", "known_error": "In our tests of HSE06 on 19 crystals without moments, the electronic permittivity was typically 2% from the measured one, and at worst 35% too low, but no tested crystal was molecular or hydrogen-bonded."}, "notes": ["The indices and the reflectance, at normal incidence, hold well below the gap and above the vibrations, and the polarisability is by Clausius and Mossotti's relation. A single permittivity is a mean over directions, and the single index and the reflectance follow from the mean electronic permittivity. The principal indices are listed lowest first, and the birefringence is their spread.", "Tensors have x along a and y in the plane of a and b, and a Born tensor is that of the atom at its site's listed position, with a row for each direction of the field. An element's sites are numbered in the structure's order.", "The structure's stability wasn't tested in HSE06.", "The values leave out spin–orbit coupling.", "The remaining notes are on the crystal's structure and ground state.", "Without spin–orbit coupling, the gap in r²SCAN+rVV10 of a halide of Tl or Pb is typically about 10% too narrow."], "structure": {"cell": {"a": 12.064, "b": 12.419, "c": 4.135, "beta": 97.69}, "sites": [["N", "4g", 0, 0.2146, 0], ["H", "8j", 0.1475, 0.2228, 0.8], ["H", "8j", 0.1551, 0.4202, 0.7921], ["Pb", "2a", 0, 0, 0], ["C", "4g", 0, 0.4405, 0], ["C", "8j", 0.0823, 0.2701, 0.8902], ["C", "8j", 0.0856, 0.3815, 0.8858], ["Br", "4i", 0.1825, 0, 0.5722]], "relaxed_in": "r²SCAN+rVV10", "starting_structure": "a measured one from the Crystallography Open Database"}, "values": {"electronic_permittivity": 3.36, "refractive_index": 1.83, "principal_refractive_indices": [1.696, 1.876, 1.919], "birefringence": 0.224, "reflectance_below_the_gap": 0.086, "electronic_polarisability_Å3_per_formula_unit": 32.3, "electronic_permittivity_tensor": [[3.34, 0, -0.29], [0, 3.68, 0], [-0.29, 0, 3.05]], "born_charges_e": [{"site": "N", "mean": -0.8, "tensor": [[-0.19, 0, 0.03], [0, -1.95, 0], [-0.02, 0, -0.24]]}, {"site": "H1", "mean": 0.12, "tensor": [[0.05, 0.07, 0.07], [-0.01, 0.18, 0], [0.05, 0.02, 0.12]]}, {"site": "H2", "mean": 0.17, "tensor": [[0.22, 0.04, -0.02], [0, 0.07, 0], [-0.04, -0.01, 0.22]]}, {"site": "Pb", "mean": 3.34, "tensor": [[2.55, 0, -0.16], [0, 3.79, 0], [-0.19, 0, 3.68]]}, {"site": "C1", "mean": 0.29, "tensor": [[0.22, 0, -0.11], [0, 0.6, 0], [-0.12, 0, 0.04]]}, {"site": "C2", "mean": 0.19, "tensor": [[0.07, -0.3, -0.08], [0.29, 0.46, -0.12], [-0.09, 0.13, 0.04]]}, {"site": "C3", "mean": -0.3, "tensor": [[-0.1, 0.41, 0.04], [0.07, -0.64, -0.02], [0.09, -0.15, -0.15]]}, {"site": "Br", "mean": -1.52, "tensor": [[-1.77, 0, 0.15], [0, -0.67, 0], [0.21, 0, -2.12]]}]}, "ground_state": {"method": "r²SCAN+rVV10", "program": "dft", "energy_above_hull_meV_per_atom": 192, "magnetic_order": "none"}, "notes_on_the_results": {"notes": ["Light that passes straight through the layers has indices of 1.762 and 1.919, which differ by 0.157."]}, "run_times": {"this_property": ["HSE06 single point (23 atoms, 16 k-points): 15 s on 16 vCPUs (AMD EPYC).", "HSE06 DFPT permittivity and Born charges with their ground state (23 atoms, 16 k-points, further k-points of its own for the field's response): 73 s on 16 vCPUs (AMD EPYC).", "Together these used 23 vCPU-minutes."]}}